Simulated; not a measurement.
{"formula": "AuZn6Ga2", "space_group": "Immm", "property": "Bader charges", "method": {"name": "r²SCAN, with Bader's analysis of the density", "program": "our DFT code", "known_error": "In our tests on over 100 crystals, our DFT code's and VASP's mean charges of an element differed by 0.01 e in the median, and by about 0.3 e at most, in perchlorates, where our DFT code's match a calculation with all the electrons."}, "notes": ["Sites are numbered by element in the order of the structure's list, and are given only where an element's atoms differ by 0.05 e or more.", "A Bader charge is not an oxidation state: in a salt it's usually smaller, and in an alloy it also counts how the atoms share the space.", "Our own script averages the atoms' charges, and gives any maximum of the density on a bond between two like atoms of a non-metal or metalloid to those atoms.", "Electrons between the atoms, as in an electride, count as an atom's unless the density has a maximum there.", "The values leave out spin–orbit coupling."], "structure": {"cell": {"a": 4.148, "b": 6.058, "c": 12.532}, "sites": [["Au", "2a", 0, 0, 0], ["Zn", "4h", 0, 0.2422, 0.5], ["Zn", "8l", 0, 0.252, 0.1677], ["Ga", "4i", 0, 0, 0.3313]], "relaxed_in": "r²SCAN", "starting_structure": "a calculated one from the Alexandria database"}, "values": {"mean_charges_e": {"Au": -0.97, "Zn": 0.26, "Ga": -0.31}, "charges_of_unlike_sites_e": {"Zn1": 0.33, "Zn2": 0.23}, "mean_basin_volumes_Å3": {"Au": 24.2, "Zn": 16.0, "Ga": 18.5}}, "ground_state": {"method": "r²SCAN", "program": "our DFT code", "energy_above_hull_meV_per_atom": 56, "magnetic_order": "none"}, "notes_on_the_results": {"notes": ["The remaining notes are on the crystal's structure and ground state.", "The crystal's relaxation began in space group C2/m with 9 atoms in the primitive cell, and ended within 0.03 Å of the higher symmetry of space group Immm."]}, "run_times": {"this_property": ["Our DFT code, r²SCAN single point with Bader charges (9 atoms, 512 k-points): 13 s on 16 vCPUs (AMD EPYC)."]}}